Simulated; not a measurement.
{"formula": "CsHoCdTe3", "space_group": "Cmcm", "property": "lattice thermal conductivity", "of": {"temperature_K": 300}, "method": {"name": "the phonons' Boltzmann equation with three-phonon, four-phonon and isotope scattering, and wave-like tunnelling between branches, on forces from r²SCAN+rVV10", "program": "Our DFT code, phono3py 4.13 and FourPhonon 1.3, with our own scripts for the force constants", "known_error": "In our test of r²SCAN near 300 K on 44 crystals that are bonded in three dimensions, it lay typically 13% above single crystals' measured values and 50% above polycrystals', and one in ten was off by a factor of 2."}, "notes": ["The conductivity is a mean over directions, for the perfect lattice as it is at 0 K, whether or not that survives to this temperature.", "The force constants were fitted to the forces in 118 randomly displaced supercells, with Born charges found by perturbation theory in our DFT code with r²SCAN.", "The strongest bonds set the cubic forces' share, which says little of a loosely held atom.", "The carriers' medians are weighted by the heat that each mode carries, and that of the free path needn't be the product of the other two. These medians follow whichever modes still carry the heat, so more scattering can raise them.", "The carriers' speed along a direction is only its part that way, and the figures that name no direction are of the mean.", "Branches are counted from the lowest at each wavevector.", "The phonons' mesh has 750 wavevectors, and a listed mode's share of the heat is that of all its equivalent wavevectors together. The modes nearest Γ also stand for the longer waves that the mesh misses, so their shares, and those of the lowest frequencies, depend on the mesh.", "Tunnelling between branches is in the conductivity, and is left out of the shares of the heat and of the medians.", "The 4f levels of Ho, which scatter phonons and hold heat in a real crystal, are left out.", "An element's sites are numbered in the order in which the structure lists them.", "Wavevectors q are in the reciprocal axes of the conventional cell. After ≡ comes the shortest equivalent one.", "Our tests of these vibrations against measurement had no crystal with a partly filled 4f shell in the core.", "The values leave out spin–orbit coupling.", "The remaining notes are on the crystal's structure and ground state.", "Ho is calculated as trivalent, with its 4f electrons held in the core, so their moment and levels are left out. Its PAW file is pslibrary's, regenerated with an added f projector that was set by agreement with VASP.", "The gap in r²SCAN+rVV10 is typically 20 to 30% too narrow, by our tests.", "With spin–orbit coupling a gap in r²SCAN+rVV10 is usually too narrow, so it needn't be nearer the real one than the gap without.", "The ground state's values with spin–orbit coupling are our DFT code's without it, plus the changes that VASP finds in r²SCAN, since our DFT code can't add it with our PAW files that hold 4f electrons in the core."], "caution": "The crystal's structure or ground state is in some doubt; see the notes after the results.", "structure": {"cell": {"a": 4.476, "b": 16.729, "c": 11.731}, "sites": [["Cs", "4c", 0, 0.2512, 0.25], ["Ho", "4a", 0, 0, 0], ["Cd", "4c", 0, 0.5414, 0.25], ["Te", "4c", 0, 0.936, 0.25], ["Te", "8f", 0, 0.3758, 0.5442]], "relaxed_in": "r²SCAN+rVV10", "starting_structure": "a measured one from the Crystallography Open Database"}, "values": {"conductivity_W_per_m_K": 1.1, "conductivity_by_axis_W_per_m_K": {"a": 1.6, "b": 0.46, "c": 1.2}, "isotopically_pure_conductivity_W_per_m_K": 1.1, "conductivity_in_100_nm_grains_W_per_m_K": 0.87, "conductivity_by_axis_within_one_100_nm_grain_W_per_m_K": {"a": 1.3, "b": 0.37, "c": 0.96}, "frequency_below_which_heat_is_carried_in_100_nm_grains_cm-1": {"50%": 34, "90%": 87}, "percent_of_heat_by_the_lowest_three_branches_in_100_nm_grains": 49, "lattice_thermal_diffusivity_mm2_per_s": 0.98, "isochoric_heat_capacity_MJ_per_m3_K": 1.11, "heat_carriers": {"median_free_path_nm": 16, "median_speed_km_per_s": 1.3, "median_lifetime_ps": 12, "percent_of_heat_capacity_that_carries_half_the_heat": 2.4}, "heat_carriers_along_the_best_direction": {"median_speed_km_per_s": 1.1, "median_lifetime_ps": 12, "percent_of_heat_capacity_that_carries_half_the_heat": 1.6}, "heat_carriers_along_the_worst_direction": {"median_speed_km_per_s": 0.69, "median_lifetime_ps": 14, "percent_of_heat_capacity_that_carries_half_the_heat": 0.77}, "frequency_below_which_heat_is_carried_cm-1": {"50%": 31, "90%": 78}, "percent_of_heat_by_frequency_cm-1": {"0 to 20": 26, "20 to 40": 41, "40 to 60": 17, "60 to 80": 7, "80 to 100": 2, "100 to 120": 3, "over 120": 4}, "percent_of_heat_by_branch": {"1": 16, "2": 18, "3": 22, "4": 8, "5": 8, "6": 2, "7 to 36": 25}, "modes_that_carry_the_most_heat": [{"branch": 3, "at": "q = (1/15, 0, 0)", "equivalent_wavevectors": 2, "frequency_cm-1": 14, "speed_km_per_s": 2.8, "lifetime_ps": 100, "percent_of_heat": 3.9}, {"branch": 3, "at": "q = (1/15, 1/5, 1/5)", "equivalent_wavevectors": 8, "frequency_cm-1": 23, "speed_km_per_s": 2.6, "lifetime_ps": 17, "percent_of_heat": 1.7}, {"branch": 3, "at": "q = (1/15, 0, 1/5)", "equivalent_wavevectors": 4, "frequency_cm-1": 22, "speed_km_per_s": 2.8, "lifetime_ps": 24, "percent_of_heat": 1.5}, {"branch": 3, "at": "q = (0, 1/5, 1/5)", "equivalent_wavevectors": 4, "frequency_cm-1": 19, "speed_km_per_s": 2.8, "lifetime_ps": 20, "percent_of_heat": 1.4}, {"branch": 3, "at": "q = (0, 0, 1/5)", "equivalent_wavevectors": 2, "frequency_cm-1": 18, "speed_km_per_s": 3.0, "lifetime_ps": 28, "percent_of_heat": 1.4}, {"branch": 3, "at": "q = (1/15, 1/5, 0)", "equivalent_wavevectors": 4, "frequency_cm-1": 17, "speed_km_per_s": 2.7, "lifetime_ps": 23, "percent_of_heat": 1.3}, {"branch": 2, "at": "q = (0, 0, 1/5)", "equivalent_wavevectors": 2, "frequency_cm-1": 10, "speed_km_per_s": 1.7, "lifetime_ps": 78, "percent_of_heat": 1.2}, {"branch": 2, "at": "q = (1/15, 0, 1/5)", "equivalent_wavevectors": 4, "frequency_cm-1": 14, "speed_km_per_s": 1.8, "lifetime_ps": 43, "percent_of_heat": 1.2}], "heat_capacity_weighted_anharmonic_linewidth_percent_of_frequency": 2.1, "cubic_forces_at_classical_thermal_displacements_percent_of_harmonic": 22, "four_phonon_percent_of_heat_carrying_phonons_scattering": 12, "tunnelling_percent_of_conductivity": 7}, "ground_state": {"method": "r²SCAN+rVV10", "program": "our DFT code", "energy_above_hull_meV_per_atom": 0, "magnetic_order_without_4f_moments": "none"}, "notes_on_the_results": {"notes": ["The conductivity would be 15% higher without four-phonon scattering, and 1% lower in the relaxation-time approximation.", "Our own correction for the longest sound waves, which phono3py's mesh samples poorly, gives 8% of the conductivity.", "The grains' walls are taken to scatter every phonon. The conductivity in grains includes 0.07 W/(m K) of tunnelling, which was calculated again with the walls' scattering added to the modes' widths. The values by axis within one grain include tunnelling.", "Tunnelling isn't calculated again for the mean values without four-phonon scattering and with one isotope of each element, but is held at 0.07 W/(m K).", "By the fitted force constants, the lowest optical mode at Γ is 30 cm⁻¹, with 41% of its kinetic energy on Te (32% on Te2), 31% on Ho and 27% on Cs; and the lowest mode of the waves that double the cell, at the zone-boundary point q = (1, 0, 0) ≡ (0, 1, 0), is 17 cm⁻¹, moving the atoms mostly along c, with 52% of its kinetic energy on Te (28% on Te2 and 24% on Te1), 31% on Ho and 15% on Cd. Under 40 cm⁻¹ the fit can be off by tens of cm⁻¹, and can hide a weak instability. A mode can be low because its atoms are heavy, so these shares needn't show which atom is held most loosely.", "A separate calculation of its harmonic spectrum, by frozen waves, found no imaginary mode at its own wavevectors.", "The remaining notes are on the crystal's structure and ground state.", "The ground state's band edges weren't searched for again with spin–orbit coupling, so its gap with that may be too wide."]}, "run_times": {"this_property": ["Drawing of randomly displaced supercells: 1 s on 4 vCPUs (AMD EPYC).", "Our DFT code, r²SCAN+rVV10 single point, 122 runs: from 13 s (48 atoms, 4 k-points) to 48 s (60 atoms, 2×2×2 k-mesh) on 16 vCPUs, summing to 45 min.", "Our DFT code, r²SCAN DFPT permittivity and Born charges with their ground state (12 atoms, 48 k-points, 256-point k-mesh for the field's response in a reduced basis): 4.9 min on 16 vCPUs (AMD EPYC).", "phono3py and FourPhonon, phonon Boltzmann transport with three-phonon scattering and randomly sampled four-phonon processes, after a fit of force constants to given forces (12 atoms, 750 three-phonon q-points): 3.6 min on 16 vCPUs (AMD EPYC).", "Together these used 14 vCPU-hours."]}}